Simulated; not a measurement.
{"formula": "Li3NpSb2Se6", "space_group": "C2/m", "property": "altermagnetism and spin splitting", "method": {"name": "r²SCAN", "program": "dft", "known_error": "Its classing of a given order agreed with a second analysis for all 137 antiferromagnets in our tests, so it is as sure as the calculated order and structure."}, "notes": ["These values belong to the calculated collinear order, which may well not be the real one, and another order would have others.", "The values leave out spin–orbit coupling.", "The remaining notes are on the crystal's structure and ground state.", "A partly filled 5f shell has several states in r²SCAN, and a calculation can end in one that is up to 0.1 eV per atom above the lowest, with another gap and another ranking of the magnetic orders.", "The moments on neptunium are the spins alone, without the orbital moment, which opposes the spin and is usually as large or larger. The real moments on neptunium, and their order, may be quite different, or they may vanish.", "r²SCAN puts the filled 5f levels of neptunium too high and the empty ones too low, so the real gap may be much wider than r²SCAN's.", "With spin–orbit coupling a gap in r²SCAN is usually too narrow, so it needn't be nearer the real one than the gap without.", "r²SCAN can choose the wrong magnetic order, or give one to a crystal that really has none."], "caution": "The crystal's structure or ground state is in some doubt; see the notes after the results.", "values": {"is_altermagnet": false, "largest_spin_moment_within_a_sphere_μB": 3.73}, "structure": {"cell": {"a": 7.095, "b": 12.317, "c": 6.946, "beta": 109.52}, "sites": [["Li", "2a", 0, 0, 0], ["Li", "4g", 0, 0.3197, 0], ["Np", "2d", 0, 0.5, 0.5], ["Sb", "4h", 0, 0.1652, 0.5], ["Se", "4i", 0.2441, 0, 0.7583], ["Se", "8j", 0.2464, 0.1694, 0.2436]], "relaxed_in": "r²SCAN", "starting_structure": "a calculated one from the Alexandria database"}, "ground_state": {"method": "r²SCAN", "program": "dft", "energy_above_hull_meV_per_atom": 16, "magnetic_order": "antiferromagnetic", "kind_of_order_is_decided_in_this_method": false}, "notes_on_the_results": {"notes": ["In the calculated order, spins are parallel out to 6.95 Å, and opposed in 2/3 of the Np–Np pairs at 7.10 Å and in all at 8.10 Å. The real crystal's pattern can be another.", "It isn't an altermagnet, since a translation takes one spin's atoms to the other's, which makes the two spins' bands the same at every k-point. None of the orders that were searched is one.", "The remaining notes are on the crystal's structure and ground state.", "The ground state's band edges weren't searched for again with spin–orbit coupling, so its gap with that may be too wide.", "Its orders lie further apart than couplings of spins could put them, mostly by their fillings of the 5f orbitals, so the order is in doubt."]}}